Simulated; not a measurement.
{"formula": "Y2Zn2Al3", "space_group": "Cmcm", "property": "Bader charges", "method": {"name": "r²SCAN, with Bader's analysis of the density", "program": "our DFT code", "known_error": "In our tests on over 100 crystals, our DFT code's and VASP's mean charges of an element differed by 0.01 e in the median, and by about 0.3 e at most, in perchlorates, where our DFT code's match a calculation with all the electrons."}, "notes": ["A Bader charge is not an oxidation state: in a salt it's usually smaller, and in an alloy it also counts how the atoms share the space.", "Our own script averages the atoms' charges, and gives any maximum of the density on a bond between two like atoms of a non-metal or metalloid to those atoms.", "Electrons between the atoms, as in an electride, count as an atom's unless the density has a maximum there."], "caution": "Some of these results are doubtful; see the notes after them.", "structure": {"cell": {"a": 4.34, "b": 18.795, "c": 6.948}, "sites": [["Y", "4c", 0, 0.0478, 0.25], ["Y", "4c", 0, 0.8409, 0.25], ["Zn", "8f", 0, 0.3136, 0.5637], ["Al", "4c", 0, 0.2222, 0.25], ["Al", "8f", 0, 0.4383, 0.0689]], "relaxed_in": "r²SCAN", "starting_structure": "a calculated one from the Alexandria database"}, "values": {"mean_charges_e": {"Y": 1.56, "Zn": -1.02, "Al": null}, "mean_basin_volumes_Å3": {"Y": 17.1, "Zn": 22.0, "Al": 19.4}, "electrons_outside_the_atoms_per_formula_unit": null}, "ground_state": {"method": "r²SCAN", "program": "our DFT code", "energy_above_hull_meV_per_atom": 51, "magnetic_order": "none"}, "notes_on_the_results": {"notes": ["The density has maxima away from the nuclei, whose 0.97 electrons per formula unit belong to no atom.", "Some are so faint that a small change of the density could remove them. Al has −0.04 e with them and about −0.36 without, so its charge is not settled.", "The basins leave out 4% of the cell, where the density is under 0.001 electrons per bohr³ or belongs to no atom."]}, "run_times": {"this_property": ["Our DFT code, r²SCAN single point with Bader charges (14 atoms, 360 k-points): 21 s on 16 vCPUs (AMD EPYC)."]}}